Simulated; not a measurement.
{"formula": "C14H20CoN18S2", "space_group": "P-1", "property": "electric field gradients and quadrupole couplings", "method": {"name": "r²SCAN+rVV10", "program": "dft", "known_error": "In our tests on 74 crystals, none a known magnet or with a U, 83 quadrupole couplings lay typically 10% from the measured ones, but small ones can be far off, and in four salts with nearly degenerate d orbitals Fe's Mössbauer splittings were mostly 1.6 to 3 times too large."}, "notes": ["The gradients are for atoms at rest. Vzz is the tensor's principal value of largest size. A coupling is the size of eQVzz/h, for the isotope's tabulated quadrupole moment Q (Stone, IAEA, INDC(NDS)-0833, 2021). A site's number counts its element's sites in the structure's order.", "The gradients are those of the magnetic state, whose order, uneven filling of the orbitals or slight distortion can give a site a gradient or an asymmetry that the structure's symmetry forbids. Where it makes a site's atoms differ, the largest is given. An NQR line leaves out the hyperfine field of that order, which would split it.", "Our tests had no ²H, and no ¹⁴N in a molecule. Where water or a CH₃, NH₃ or NH₄ group turns, a measured coupling is an average, and can be far smaller.", "The remaining notes are on the crystal's structure and ground state.", "Without a U, the gap in r²SCAN+rVV10 of a compound with moments on an open d shell can be several times too narrow.", "r²SCAN+rVV10 can choose the wrong magnetic order, or give one to a crystal that really has none."], "caution": "Some of these results are doubtful; see the notes after them.", "values": {"sites": {"Co": {"Vzz_1e21_V_per_m2": -14.2, "asymmetry": 0.61, "Vzz_axis": "at 61° to its shortest bond (to N)", "isotope": "59Co", "quadrupole_coupling_size_MHz": 144, "highest_NQR_line_MHz": 29.7}, "C1": {"Vzz_1e21_V_per_m2": -2.46, "asymmetry": 0.44}, "C2": {"Vzz_1e21_V_per_m2": 1.03, "asymmetry": 0.81}, "C3": {"Vzz_1e21_V_per_m2": 4.21, "asymmetry": 0.14}, "C4": {"Vzz_1e21_V_per_m2": -0.85, "asymmetry": 0.97}, "C5": {"Vzz_1e21_V_per_m2": 4.32, "asymmetry": 0.28}, "C6": {"Vzz_1e21_V_per_m2": -3.31, "asymmetry": 0.12}, "C7": {"Vzz_1e21_V_per_m2": -2.76, "asymmetry": 0.48}, "N1": {"Vzz_1e21_V_per_m2": -7.04, "asymmetry": 0.67, "isotope": "14N", "quadrupole_coupling_size_MHz": 3.48, "highest_NQR_line_MHz": 3.19}, "N2": {"Vzz_1e21_V_per_m2": -4.69, "asymmetry": 0.79, "isotope": "14N", "quadrupole_coupling_size_MHz": 2.32, "highest_NQR_line_MHz": 2.19}, "N3": {"Vzz_1e21_V_per_m2": -9.4, "asymmetry": 0.45, "isotope": "14N", "quadrupole_coupling_size_MHz": 4.65, "highest_NQR_line_MHz": 4.01}, "N4": {"Vzz_1e21_V_per_m2": -9.38, "asymmetry": 0.45, "isotope": "14N", "quadrupole_coupling_size_MHz": 4.63, "highest_NQR_line_MHz": 4.0}, "N5": {"Vzz_1e21_V_per_m2": -9.02, "asymmetry": 0.66, "isotope": "14N", "quadrupole_coupling_size_MHz": 4.46, "highest_NQR_line_MHz": 4.07}, "N6": {"Vzz_1e21_V_per_m2": -7.12, "asymmetry": 0.64, "isotope": "14N", "quadrupole_coupling_size_MHz": 3.52, "highest_NQR_line_MHz": 3.21}, "N7": {"Vzz_1e21_V_per_m2": -2.77, "asymmetry": 0.08, "isotope": "14N", "quadrupole_coupling_size_MHz": 1.37, "highest_NQR_line_MHz": 1.05}, "N8": {"Vzz_1e21_V_per_m2": -9.04, "asymmetry": 0.64, "isotope": "14N", "quadrupole_coupling_size_MHz": 4.47, "highest_NQR_line_MHz": 4.06}, "N9": {"Vzz_1e21_V_per_m2": -4.57, "asymmetry": 0.88, "isotope": "14N", "quadrupole_coupling_size_MHz": 2.26, "highest_NQR_line_MHz": 2.19}, "H1": {"Vzz_1e21_V_per_m2": 2.84, "asymmetry": 0.08, "isotope": "2H", "quadrupole_coupling_size_MHz": 0.196, "highest_NQR_line_MHz": 0.151}, "H2": {"Vzz_1e21_V_per_m2": 2.68, "asymmetry": 0.03, "isotope": "2H", "quadrupole_coupling_size_MHz": 0.185, "highest_NQR_line_MHz": 0.14}, "H3": {"Vzz_1e21_V_per_m2": 2.76, "asymmetry": 0.03, "isotope": "2H", "quadrupole_coupling_size_MHz": 0.191, "highest_NQR_line_MHz": 0.145}, "H4": {"Vzz_1e21_V_per_m2": 2.73, "asymmetry": 0.06, "isotope": "2H", "quadrupole_coupling_size_MHz": 0.189, "highest_NQR_line_MHz": 0.144}, "H5": {"Vzz_1e21_V_per_m2": 2.68, "asymmetry": 0.11, "isotope": "2H", "quadrupole_coupling_size_MHz": 0.185, "highest_NQR_line_MHz": 0.144}, "H6": {"Vzz_1e21_V_per_m2": 2.64, "asymmetry": 0.06, "isotope": "2H", "quadrupole_coupling_size_MHz": 0.183, "highest_NQR_line_MHz": 0.14}, "H7": {"Vzz_1e21_V_per_m2": 2.69, "asymmetry": 0.1, "isotope": "2H", "quadrupole_coupling_size_MHz": 0.186, "highest_NQR_line_MHz": 0.144}, "H8": {"Vzz_1e21_V_per_m2": 2.69, "asymmetry": 0.04, "isotope": "2H", "quadrupole_coupling_size_MHz": 0.186, "highest_NQR_line_MHz": 0.141}, "H9": {"Vzz_1e21_V_per_m2": 2.69, "asymmetry": 0.04, "isotope": "2H", "quadrupole_coupling_size_MHz": 0.186, "highest_NQR_line_MHz": 0.141}, "H10": {"Vzz_1e21_V_per_m2": 2.86, "asymmetry": 0.05, "isotope": "2H", "quadrupole_coupling_size_MHz": 0.198, "highest_NQR_line_MHz": 0.151}, "S": {"Vzz_1e21_V_per_m2": 20.4, "asymmetry": 0.11, "isotope": "33S", "quadrupole_coupling_size_MHz": 34.3, "highest_NQR_line_MHz": 17.2}}}, "structure": {"cell": {"a": 6.423, "b": 8.897, "c": 10.838, "alpha": 68.64, "beta": 84.03, "gamma": 79.34}, "sites": [["Co", "1a", 0, 0, 0], ["C", "2i", 0.0535, 0.3531, 0.8104], ["C", "2i", 0.0398, 0.3159, 0.3994], ["C", "2i", 0.1329, 0.6419, 0.6991], ["C", "2i", 0.2657, 0.2806, 0.3459], ["C", "2i", 0.3014, 0.122, 0.318], ["C", "2i", 0.3305, 0.8061, 0.2188], ["C", "2i", 0.4016, 0.9007, 0.8487], ["N", "2i", 0.0876, 0.2403, 0.9288], ["N", "2i", 0.1232, 0.4864, 0.8075], ["N", "2i", 0.1543, 1.0178, 0.7107], ["N", "2i", 0.1818, 0.3074, 0.9972], ["N", "2i", 0.205, 0.4552, 0.925], ["N", "2i", 0.1982, 0.9623, 0.8407], ["N", "2i", 0.2506, 0.9028, 0.1221], ["N", "2i", 0.3235, 0.9914, 0.6415], ["N", "2i", 0.4803, 0.9182, 0.7265], ["H", "2i", 0.0193, 0.6592, 0.2699], ["H", "2i", 0.0033, 0.2094, 0.4838], ["H", "2i", 0.0276, 0.4138, 0.4395], ["H", "2i", 0.121, 0.7324, 0.7463], ["H", "2i", 0.2034, 0.1279, 0.2399], ["H", "2i", 0.2891, 0.6325, 0.6493], ["H", "2i", 0.2716, 0.0198, 0.4075], ["H", "2i", 0.3017, 0.3812, 0.2557], ["H", "2i", 0.3752, 0.2696, 0.4206], ["H", "2i", 0.4924, 0.8481, 0.9365], ["S", "2i", 0.4346, 0.6734, 0.3531]], "relaxed_in": "r²SCAN+rVV10", "starting_structure": "a measured one from the Crystallography Open Database"}, "ground_state": {"method": "r²SCAN+rVV10", "program": "dft", "energy_above_hull_meV_per_atom": 285, "magnetic_order": "ferromagnetic", "kind_of_order_is_decided_in_this_method": false}, "notes_on_the_results": {"notes": ["By Löwdin's projections, Co's d orbitals hold 7.25 electrons, and dxy + dx²−y² − (dxz + dyz)/2 − dz² is −0.54, with z along the axis of Vzz. These counts move charge from anions to cations, so they compare only between sites with like neighbours, and to about 0.03 electron. A positive imbalance makes Vzz more positive, but uneven p orbitals, which aren't counted, often outweigh it.", "Where the asymmetry is near 1, Vzz's sign and axis say little.", "The remaining notes are on the crystal's structure and ground state.", "Its volume ends 6% smaller than in the measured structure from which it began. The calculation leaves out thermal and zero-point expansion.", "The magnetic order is undecided, since the lowest states are too close to rank with confidence."]}, "run_times": {"this_property": ["r²SCAN+rVV10 single point with electric field gradients (55 atoms, 80 k-points, spin-polarised): 2.5 min on 16 vCPUs (AMD EPYC).", "r²SCAN+rVV10 single point (55 atoms, 80 k-points, spin-polarised): 3.0 min on 16 vCPUs (AMD EPYC).", "Together these used 88 vCPU-minutes."]}}